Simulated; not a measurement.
{"formula": "Gd3CuGeS7", "space_group": "P6_3", "property": "band gap", "method": {"name": "HSE06, without phonons or spin–orbit coupling", "program": "dft", "known_error": "In our tests on 80 compounds of Cu or Ag, HSE06 missed the measured gap by 0.35 eV on average, and was usually too narrow."}, "notes": ["The least direct gap is taken within one spin.", "HSE06's band edges were sought on its k-mesh, at points where the ground state's bands lie at or near their edges, and where its own levels pointed to a narrower gap. So a place that symmetry doesn't fix is usually taken from those bands, and is only rough.", "HSE06 with spin–orbit coupling isn't set up here for magnets.", "Coordinates of k are in the reciprocal axes of the conventional cell.", "The remaining notes are on the crystal's structure and ground state.", "r²SCAN can choose the wrong magnetic order, or give one to a crystal that really has none."], "caution": "The crystal's structure or ground state is in some doubt; see the notes after the results.", "structure": {"cell": {"a": 9.96, "c": 5.824}, "sites": [["Gd", "6c", 0.1315, 0.3573, 0], ["Cu", "2a", 0, 0, 0.0496], ["Ge", "2b", "1/3", "2/3", 0.417], ["S", "2b", "1/3", "2/3", 0.7921], ["S", "6c", 0.0961, 0.2555, 0.533], ["S", "6c", 0.1008, 0.58, 0.2601]], "relaxed_in": "r²SCAN", "starting_structure": "a calculated one from the Materials Project"}, "values": {"band_gap_eV": 2.7, "gap_type": "indirect", "valence_top_at": "near k = (0, 0, 0.25)", "conduction_bottom_at": "K", "least_direct_gap_eV": 2.88, "least_direct_gap_at": "near k = (0, 0, 0.34)", "band_gap_with_spin_orbit_eV": null}, "ground_state": {"method": "r²SCAN", "program": "dft", "energy_above_hull_meV_per_atom": 0, "band_gap_eV": 1.97, "magnetic_order": "ferrimagnetic", "kind_of_order_is_decided_in_this_method": false}, "notes_on_the_results": {"notes": ["Both edges belong to the majority spin.", "The remaining notes are on the crystal's structure and ground state.", "The magnetic order is undecided, since the lowest states are too close to rank with confidence."]}, "run_times": {"this_property": ["HSE06 single point with band energies (24 atoms, 36 k-points, bands at 10 k-points, spin-polarised): 2.4 min on 32 vCPUs (AMD EPYC)."]}}